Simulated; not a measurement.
{"step": "Si2H6* → SiH3SiH2* + H*", "covered_by": "acac*, 5 in the cell, or 3.4 a nm²", "abbreviations": {"acac": "acetylacetonate, C5H7O2"}, "face": "CoSi₂(111)", "about": "Part of a network of reactions for the thermal atomic layer deposition of CoSi2 on itself. The slab was cut from the crystal at rev-vdW-DF2's lattice (a = 5.349 Å), and is 10.7 Å thick, with its lowest 50% of atoms held and Si outermost. In rev-vdW-DF2 it had the lowest surface energy of 18 endings of 9 low-index faces that aren't polar, each in its smallest cell, at chemical potentials midway between those of the film's equilibria with its two neighbouring solids. In rev-vdW-DF2's tests of this slab with Cl, CO and an adatom, a finer k-mesh than the energies' moved an energy of adsorption by up to 0.02 eV (1.6%), a wider cell (where the site was the same) by 0.01 eV (1.2%), and more held layers by 0.09 eV (7.5%), where the percentages are of those energies' mean size.", "method": "Plane-wave PAW DFT in our DFT code. rev-vdW-DF2 made the structures and vibrations, from starts that learned potentials proposed, and r²SCAN+rVV10, optB88-vdW and RPBE are single points on those structures. optB88-vdW is close kin to rev-vdW-DF2, so their agreement shows little. RPBE has no dispersion, so it binds large fragments too weakly, to the slab and to each other. A star marks what is adsorbed. Energies are electronic, with no zero-point energy unless they say so. PET-MAD ran with D3 dispersion. The slab is Co48Si96, with its lowest 72 atoms held, in a cell of 1.49 nm² by 30 Å, with a dipole correction. Its k-mesh is 2×2 shifted for structures and 3×3 shifted for energies, which are extrapolated from a Gaussian smearing of 0.2 eV. Each energy had a search for lower electronic states. rev-vdW-DF2's also tested for a magnet, and the other methods have spin only where it found one. In a bond or a structure the slab's atoms are marked (s) and the layer's (l), and z is from the slab's highest atom under the layer alone. Atoms count as bonded within 1.22 times the sum of their covalent radii plus 0.1 Å, and hollows of different stacking aren't told apart. Wavenumbers are with the slab held still, so by the reduced mass the stretch of a bond to one of its atoms is too low, by up to about half where that atom is much the lighter. The layer is held still too, so the stretch of a heavy atom's bond to one of its light atoms can be several times too low. The layer's copies are spectators, and whatever the equation names is added to them. Every structure has that same count, which stay whole on the slab but are arranged anew, and its energy is taken against the layer alone, as its own search arranged it, which needn't be the lowest way. What is added can squeeze the spectators into the rest of a small cell, which can cost more than on a wide face at this coverage. Only a metal atom that is added, bare or in a complex, may bond to spectators, and not if one of its ligands is their like. Any other bond to one counts as another species, and so as another step. Whether such a layer would form, or last at a process's temperature, isn't tested here. Each reactant and product is at its lowest found, in a cell of its own with the whole layer. But Si2H6* was sought by landing the free molecule, so a lower form may lie behind a barrier. A path may pass through such a form, and the values still count from the given one.", "the_layer_alone_in_rev-vdW-DF2": {"copies_by_their_bonds": {"O to 1 Si (×2)": 5}}, "search": "The learned potential PET-MAD began 18 scans and 40 guesses with the bonds half made, tried tops in 128 further arrangements of the spectators, and refined the lowest. DFT tried 1 of its lowest paths, and a lower one may exist. Moves between sites, of the spectators too, are taken to be faster than the step.", "known_errors": ["Against 15 barriers of small molecules on Ru, Rh, Ir and NiAl, derived from measurements (three are those of functionals that match molecular beams, one of them RPBE), the mean absolute error was 0.41 eV (46% of the mean size) in rev-vdW-DF2, 0.50 (55%) in r²SCAN+rVV10, 0.35 (39%) in optB88-vdW and 0.16 (18%) in RPBE. On average rev-vdW-DF2 put the 7 from the gas 0.56 eV (77%) too low, the 5 splittings on the surface 0.29 eV (31%) too low and the 3 recombinations 0.28 eV (22%) too high. In rev-vdW-DF2, 29 differences between them of over 0.2 eV (0.87 on average) were 58% off, and 86% had the right sign. So rev-vdW-DF2 missed our pass mark (0.2 eV and 25%, with differences under 50% off and 85% right in sign). RPBE met it. Trends between faces are barely tested. No measured case had a halogen, a precursor or a large ligand, or was on Mo or a silicide.", "That check is of clean faces. Among spectators only two values were checked, water's binding among O on Ru and CO's barrier to burning among O on Rh (with 0.44 of a layer, against the measured 0.5), and the mean absolute error was 0.18 eV (20% of the mean size) in rev-vdW-DF2, 0.33 (37%) in r²SCAN+rVV10, 0.18 (21%) in optB88-vdW and 0.27 (30%) in RPBE. These are too few for a pass.", "A lower arrangement may exist. A fragment that is no step's reactant has seldom had such a start.", "Of 161 random states and tops on covered faces, a search twice as long from another seed found one lower by over 0.1 eV for 29 (18%), by 1.12 eV at most, and only a higher one for 25. It found one for 1 of the 2 that had none.", "In 14 random cases with no spin in the narrower cells, VASP's r²SCAN+rVV10 gave the saddles' heights over their two ends within 0.008 eV of this program's on average (1.0% of their mean size), and 0.04 eV at worst."], "outcome": "The top is a saddle that was converged on DFT's forces, with a negative curvature along its mode. DFT relaxations from its two sides gave the structures before and after it. Those could stop at 0.05 eV/Å, so either may be a shelf and no true minimum.", "top_above_the_reactants_eV": {"covered": {"rev-vdW-DF2": 0.99, "r²SCAN+rVV10": -0.14, "optB88-vdW": 1.58, "RPBE": 2.46, "range": "2.60 eV, 201% of their mean size (1.72 eV without RPBE)"}}, "top_above_the_free_molecule_eV": {"covered": {"rev-vdW-DF2": 0.73, "r²SCAN+rVV10": -0.4, "optB88-vdW": 1.2, "RPBE": 2.61, "range": "3.01 eV, 244% of their mean size (1.60 eV without RPBE)", "signs": "differ"}}, "top_above_the_products_eV": {"covered": {"rev-vdW-DF2": 1.5, "r²SCAN+rVV10": 1.52, "optB88-vdW": 1.49, "RPBE": 1.69, "range": "0.20 eV, 13% of their mean size (0.03 eV without RPBE)"}}, "reaction_energy_eV": {"covered": {"r²SCAN+rVV10": -1.66, "optB88-vdW": 0.09, "RPBE": 0.77, "signs": "differ"}, "clean": {"rev-vdW-DF2": -1.43, "r²SCAN+rVV10": -2.02, "optB88-vdW": -1.06, "RPBE": -1.11}}, "rates": {"about": "By transition-state theory, at kT/h over the highest in free energy of the top and the two sides, with no tunnelling, diffusion or count of equivalent paths. Where two fragments meet, a constant is per site, and is to be multiplied by both coverages. The adsorbate's atoms vibrate harmonically on a rigid slab, with imaginary modes and those under 50 cm⁻¹ raised to that, which understates the entropy of what is loosely bound. They leave out the layer's own vibrations and the entropy of its arrangements.", "°C": [200, 300, 400], "forward": {"rev-vdW-DF2_zero_point_change_to_the_top_eV": -0.05, "rev-vdW-DF2_prefactor_over_the_top_at_300_°C_per_s": "2.9e+10", "log10_rate_constant_per_s": {"rev-vdW-DF2": [0.5, 2.2, 3.4], "r²SCAN+rVV10": [12.5, 12.1, 11.9], "optB88-vdW": [-5.8, -3.0, -1.0], "RPBE": [-15.1, -10.7, -7.6], "range": [27.6, 22.8, 19.5], "range_without_RPBE": [18.3, 15.1, 12.9]}}, "backward": {"rev-vdW-DF2_zero_point_change_to_the_top_eV": -0.05, "rev-vdW-DF2_prefactor_over_the_top_at_300_°C_per_s": "5.3e+12", "log10_rate_constant_per_s": {"rev-vdW-DF2": [-2.8, -0.1, 1.8], "r²SCAN+rVV10": [-3.0, -0.3, 1.7], "optB88-vdW": [-2.7, 0.0, 1.9], "RPBE": [-4.8, -1.7, 0.5], "range": [2.1, 1.7, 1.4], "range_without_RPBE": [0.3, 0.3, 0.2]}}, "from_the_gas": {"about": "Of an ideal gas that is trapped at every collision, and then either leaves or takes this step, on 15 sites a nm². It assumes a free way to where the path begins, which may be a ready hole in the layer, so the real chance may be orders of magnitude lower.", "collisions_per_site_and_s_at_10_Pa": [10000.0, 9300.0, 8600.0], "log10_chance_per_collision_if_the_way_in_is_free": {"rev-vdW-DF2": [-12.1, -10.7, -9.6], "r²SCAN+rVV10": [-0.3, -0.8, -1.2], "optB88-vdW": [-17.1, -14.8, -13.1], "RPBE": [-32.2, -27.2, -23.7], "range": [31.9, 26.4, 22.5], "range_without_RPBE": [16.8, 14.0, 11.9]}}}, "in_rev-vdW-DF2": {"apart": {"Si2H6*": "it lies clear of the slab", "H*": "H to 1 Co", "SiH3SiH2*": "Si to 1 Si"}, "along_the_path": {"before": {"parting_Si5–H6_Å": 1.49, "bonded": "no bond to the slab"}, "top": {"eV_against_the_top_on_the_structures_mesh": 0.0, "parting_Si5–H6_Å": 1.74, "bonded": "Si to 1 Si; H to 1 Si"}, "after": {"eV_against_the_top_on_the_structures_mesh": -1.11, "parting_Si5–H6_Å": 2.65, "bonded": "Si to 1 Si; H to 1 Co"}}, "at_the_top": {"bonds_to_the_slab_Å": {"Si5–Si(s)": [2.57], "H6–Si(s)": [1.71]}, "own_bonds_Å": {"Si1–H2": 1.52, "Si1–H3": 1.49, "Si1–H4": 1.48, "Si1–Si5": 2.35, "Si5–H6": 1.74, "Si5–H7": 1.49, "Si5–H8": 1.5}, "bader_charge_e": -0.28, "bader_charges_e": {"Si1": 1.89, "H2": -0.67, "H3": -0.65, "H4": -0.63, "Si5": 1.63, "H6": -0.59, "H7": -0.62, "H8": -0.64}, "work_function_eV": {"the_layer_alone": 2.62, "with_it": 2.55}, "wavenumbers_cm-1": "570i 75 120 130 160 254 344 376 415 467 520 592 656 700 826 890 900 918 1318 1992 2102 2156 2203 2218", "to_the_nearest_spectators_Å": ["H8–H(l) 2.13", "Si1–H(l) 2.73", "Si1–H(l) 2.82"], "structure_Å": "Si1 0.00 0.00 2.69; H2 -0.04 0.11 4.20; H3 1.16 0.83 2.26; H4 -1.24 0.63 2.19; Si5 0.32 -2.27 2.15; H6 1.43 -2.63 0.87; H7 -0.90 -3.06 2.45; H8 1.31 -2.78 3.17; Si(s) 0.27 -2.70 -0.38; H(l) 2.17 -4.58 3.93; H(l) 2.27 -0.23 4.18; H(l) -2.44 0.00 4.10"}}, "notes": ["Some of the clean face's values are from a cell of another width.", "On the clean face, the Si–H distance is already 2.05 Å in the minimum before the saddle, which is past what counts as a bond. ", "Where a top lies below the reactants or the products, the barrier is only the rise to the higher of those.", "In RPBE the reactant lies above the free molecule at this structure, so barriers and rates from that state mean little there."], "notes_on_the_results": {"doubts": ["H*, with the layer, moves an atom of the slab by about 1.4 Å, so it doesn't simply lie on the face as that was cut.", "SiH3SiH2*, with the layer, moves an atom of the slab by about 0.95 Å, so it doesn't simply lie on the face as that was cut.", "SiH3SiH2* on the clean face is 0.34 eV higher in rev-vdW-DF2 in the lowest pose found with no bond past the usual limit.", "The top, with the layer, moves an atom of the slab by about 0.93 Å, so it doesn't simply lie on the face as that was cut."]}, "run_times": ["a search for a fragment's layers with the learned potential PET-MAD (270 atoms): 12,859 s on 16 vCPUs (AMD EPYC).", "anneals by molecular dynamics, and relaxations with a learned potential, and not DFT (214 atoms): 112 s on one shared H100.", "relaxations with a learned potential, and not DFT (214 atoms): 5 s on one shared H100.", "rev-vdW-DF2 relaxation of a slab in our DFT code, 5 runs (214 atoms): 685 to 832 s each on 16 vCPUs (AMD EPYC, Intel Xeon).", "rev-vdW-DF2 single point on a slab in our DFT code, with a search for lower electronic states, 3 runs (214 to 222 atoms): 377 to 589 s each on 32 vCPUs (AMD EPYC).", "a search for a fragment's poses with the learned potential PET-MAD (152 atoms): 424 s on 16 vCPUs (AMD EPYC).", "a search for a step's saddles with the learned potential PET-MAD, 2 runs (152 to 222 atoms): 3,228 to 8,357 s each on 16 vCPUs (AMD EPYC).", "a search for a fragment's poses among spectators with the learned potential PET-MAD (222 atoms): 1,712 s on 16 vCPUs (AMD EPYC).", "rev-vdW-DF2 search for a saddle and its ends in our DFT code, with the learned potential PET-MAD choosing the steps (222 atoms): 1,439 s on 16 vCPUs (AMD EPYC).", "r²SCAN+rVV10 single point on a slab in our DFT code, with a search for lower electronic states, 2 runs (214 to 222 atoms): 353 to 779 s each on 32 vCPUs (Intel Xeon).", "optB88-vdW single point on a slab in our DFT code, with a search for lower electronic states, 2 runs (214 to 222 atoms): 64 to 65 s each on 32 vCPUs (AMD EPYC).", "RPBE single point on a slab in our DFT code, with a search for lower electronic states, 2 runs (214 to 222 atoms): 42 to 63 s each on 32 vCPUs (AMD EPYC).", "rev-vdW-DF2 single point on a slab in our DFT code, with a search for lower electronic states (214 atoms): 122 s on 16 vCPUs (Intel Xeon).", "rev-vdW-DF2 force constants of an adsorbate by finite differences in our DFT code, 2 runs (222 atoms): 742 to 2,915 s each on 16 vCPUs (AMD EPYC, Intel Xeon)."]}